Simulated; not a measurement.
{"formula": "Ti2(PO4)2(SO4)", "space_group": "Cc", "property": "effective masses", "method": {"name": "r²SCAN without spin–orbit coupling or phonons, as the bare bands' conductivity masses, averaged over each edge's carriers at 300 K", "program": "The DFT code and BoltzTraP2 26.3.1"}, "notes": ["A carrier's mass is the harmonic mean over directions.", "The distance to the next band is the least at one k-point, among the states within 0.1 eV of the edge.", "Coordinates of k are in the reciprocal axes of the conventional cell.", "The remaining notes are on the crystal's structure and ground state.", "In a wide-gap oxide of Ti, V, Nb, Ta, Mo or W, the gap in r²SCAN is typically 0 to 15% below the measured edge of absorption, by our tests."], "caution": "Some of these results are doubtful; see the notes after them.", "values": {"electron_mass_mₑ": 10, "electron_masses_by_direction_mₑ": {"at 15° from [10−1]": 7.8, "along b": 11, "at 18° from [101]": 13}, "electron_density_of_states_mass_mₑ": 12, "effective_density_of_conduction_states_at_300_K_per_cm3": 1e+21, "conduction_bottom_at": "near k = (0.4, 0, −0.27)", "distance_to_the_next_conduction_band_eV": 0.0, "hole_mass_mₑ": 3.6, "hole_masses_by_direction_mₑ": {"at 12° from c": 2.3, "along b": 3.1, "at 12° from the normal to the bc plane": 13}, "hole_density_of_states_mass_mₑ": 3.7, "effective_density_of_valence_states_at_300_K_per_cm3": 1.8e+20, "valence_top_at": "Γ", "distance_to_the_next_valence_band_eV": 0.05}, "structure": {"cell": {"a": 14.789, "b": 8.528, "c": 8.81, "beta": 124.61}, "sites": [["Ti", "4a", 0, 0.2379, 0], ["Ti", "4a", 0.2217, 0.2526, 0.6522], ["P", "4a", 0.1106, 0.0309, 0.8253], ["P", "4a", 0.2507, 0.3929, 0.3306], ["S", "4a", 0.4645, 0.1032, 0.8201], ["O", "4a", 0.0404, 0.1354, 0.8626], ["O", "4a", 0.0285, 0.0678, 0.1553], ["O", "4a", 0.065, 0.3267, 0.4776], ["O", "4a", 0.1443, 0.3214, 0.169], ["O", "4a", 0.1859, 0.0738, 0.4898], ["O", "4a", 0.1778, 0.1346, 0.7841], ["O", "4a", 0.2603, 0.3678, 0.5113], ["O", "4a", 0.2504, 0.4298, 0.8008], ["O", "4a", 0.3486, 0.3174, 0.3429], ["O", "4a", 0.3726, 0.1761, 0.8177], ["O", "4a", 0.4625, 0.0664, 0.3444], ["O", "4a", 0.4525, 0.1305, 0.646]], "relaxed_in": "r²SCAN", "starting_structure": "a calculated one from the Materials Project"}, "ground_state": {"method": "r²SCAN", "program": "dft", "energy_above_hull_meV_per_atom": 0, "magnetic_order": "none"}, "notes_on_the_results": {"on_the_method": {"known_error": "We have no test on bands as narrow as its electrons' and holes', whose masses depend strongly on the functional, and whose real carriers often hop as small polarons."}}, "run_times": {"this_property": ["r²SCAN single point with band energies, 5 runs (34 atoms, 3×3×3 k-mesh): from 41 s (bands at 39 k-points) to 2.9 min (bands at 267 k-points) on 16 vCPUs, summing to 8.4 min.", "r²SCAN single point with band energies (34 atoms, 3×3×3 k-mesh, bands at 1 k-point): 32 s on 4 vCPUs (AMD EPYC).", "BoltzTraP2, band interpolation and Boltzmann transport (34 atoms, 16 bands, 533 irreducible k-points): 8 s on 4 vCPUs (AMD EPYC).", "Together these used 2.3 vCPU-hours."]}}